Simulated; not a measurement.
{"series": "A molecule parts over two of the surface's atoms (the etchant: HX; the proton's relay: none; the surface: bare α-Al₂O₃(1-102); the earlier steps: 2 × HX on one Al; the atoms to which its halves are drawn: Al and O)", "what_changes": "the halogen X", "about": "These values are gathered from the members' own records, and the series may have further members that aren't given here. A pair of members is compared in the methods that have both. The methods disagree on it if two put it in opposite orders, each by more than any stated margin, and it's otherwise too close to tell if one is within that margin. Signs are counted likewise. A percentage is null where the mean size is within the margin. Agreement between methods doesn't show that they're right.", "quantities": [{"quantity": "the adsorption energy, in eV", "methods_and_checks": ["Plane-wave PAW DFT on slabs in VASP 6.6.1, with no zero-point terms. A learned potential proposed the structures, r²SCAN+rVV10 converged them, and any other method is a single point on those. This sort of step hasn't been checked against measurements. Where 17 saddles from the same search were set against experiments, mostly for small molecules on silicon and metals, r²SCAN+rVV10's energy from the gas was off by 0.38 eV on average (70% of their mean size), and too low in 16. These checks, and any counts of repeated searches, are from calculations in our DFT code, another code. The quickest 26 of 28 steps that were searched afresh in both codes had the same sort of outcome, though in one a search found only a part of the path. Their r²SCAN+rVV10 barriers and other energies differed by a mean 0.018 eV (under 2%), and by at most 0.05 eV but for two reaction energies (0.13 and 0.28 eV), whose searches probably found different products. The other 2 weren't compared. RPBE has no dispersion term, so can put a state that dispersion binds, as it does a large adsorbed molecule, far too high. The methods' agreement is therefore also counted without it."], "members": [{"member": "F", "note": "Its own record lists a doubt. Its path starts with one bond already parted, for which no saddle was located. In its path's product the new halogen lies nearer to a second cation, Al140.", "r²SCAN+rVV10": -0.95, "HSE06-D3(BJ)": -0.83, "rev-vdW-DF2": -0.86, "RPBE": -0.41}, {"member": "Cl", "note": "Its own record lists a doubt.", "r²SCAN+rVV10": -0.73, "HSE06-D3(BJ)": -0.72, "rev-vdW-DF2": -0.65, "RPBE": -0.19}, {"member": "Br", "note": "Its own record lists a doubt.", "r²SCAN+rVV10": -0.55, "HSE06-D3(BJ)": -0.62, "rev-vdW-DF2": -0.5, "RPBE": 0.07}], "agreement": {"margin": 0.03, "all methods but RPBE": {"on_each_member's_sign": {"agree": 3, "disagree": 0}, "on_each_pair's_order": {"agree": 3, "disagree": 0}}, "all methods": {"on_each_member's_sign": {"agree": 2, "disagree": 1}, "on_each_pair's_order": {"agree": 3, "disagree": 0}}, "HSE06-D3(BJ) against r²SCAN+rVV10": {"on_each_member's_sign": {"agree": 3, "disagree": 0}, "on_each_pair's_order": {"agree": 3, "disagree": 0}, "mean_difference": 0.02, "mean_absolute_difference_as_percent_of_the_mean_size": 9.0, "mean_absolute_difference_in_changes_between_members_as_percent_of_their_mean_size": 47.5}, "rev-vdW-DF2 against r²SCAN+rVV10": {"on_each_member's_sign": {"agree": 3, "disagree": 0}, "on_each_pair's_order": {"agree": 3, "disagree": 0}, "mean_difference": 0.0733, "mean_absolute_difference_as_percent_of_the_mean_size": 9.9, "mean_absolute_difference_in_changes_between_members_as_percent_of_their_mean_size": 10.0}, "RPBE against r²SCAN+rVV10": {"on_each_member's_sign": {"agree": 2, "disagree": 1}, "on_each_pair's_order": {"agree": 3, "disagree": 0}, "mean_difference": 0.567, "mean_absolute_difference_as_percent_of_the_mean_size": 76.2, "mean_absolute_difference_in_changes_between_members_as_percent_of_their_mean_size": 20.0}}}]}